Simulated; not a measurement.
{"formula": "Sc3InS6", "space_group": "R3", "property": "point defect", "of": {"defect": "Sn on In's site"}, "method": {"name": "HSE06 supercell at one k-point, with the atoms held where r²SCAN left them after a search in PBEsol, and corrected for its size", "program": "VASP 6.6.1, with our DFT code for the band gap and the permittivities, and pydefect 0.10.1 for the correction"}, "notes": ["Charges from +1 to −1 were calculated, in a supercell of 50 atoms whose images lie 9.5 Å apart. There, at one mean-value k-point, away from Γ, VASP relaxed eleven defect structures with PBEsol, and then, with r²SCAN, the best at each charge that the defect held. A relaxation stops, often at its first step in the second functional, once it is predicted to gain under 4 meV more in the first or 8 meV in the second, and that gain is counted. One that runs out of steps may have up to 50 meV left. The size correction (after Kumagai and Oba) uses a static permittivity of 20 to 23 by axis.", "Only the nearest neighbours are listed, so longer bonds may be left out.", "The remaining notes are on the crystal's structure and ground state.", "The gap in r²SCAN is typically 20 to 30% too narrow, by our tests."], "caution": "Some of these results are doubtful; see the notes after them.", "structure": {"cell": {"a": 6.495, "c": 17.626}, "sites": [["Sc", "3a", 0, 0, 0], ["Sc", "3a", 0, 0, 0.1958], ["Sc", "3a", 0, 0, 0.5049], ["In", "3a", 0, 0, 0.7017], ["S", "9b", 0.0015, 0.69, 0.5972], ["S", "9b", 0.0107, 0.3102, 0.0975]], "relaxed_in": "r²SCAN", "starting_structure": "a calculated one from the Alexandria database"}, "values": {"host_band_gap_eV": 2.4, "stable_charges": [1, -1], "further_charges_may_be_stable": true, "transition_levels": [{"charges": "+1/-1", "above_valence_band_eV": 1.66, "below_conduction_band_eV": 0.74}]}, "ground_state": {"method": "r²SCAN", "program": "our DFT code", "energy_above_hull_meV_per_atom": 45, "magnetic_order": "none"}, "notes_on_the_results": {"notes": ["VASP then ran HSE06 on three of the defect's structures and on the perfect cell, with the atoms held. Those are the states that were stable in r²SCAN or might become so, and the hybrid hasn't tested any other charge. The valence-band top is the perfect cell's highest level, moved by r²SCAN's step from its k-point to the true top, and the gap of 2.4 eV is HSE06's by our DFT code.", "As the Fermi level rises through the gap, the defect's charge goes from +1 to −1. (+1/−1) lies 1.66 eV above the valence-band top and 0.74 eV below the conduction-band bottom. It takes more than one electron at once, but there the charge 0 lies 0.00 eV higher, so near that a negative U isn't shown.", "Counting from the valence-band top, the study from r²SCAN's energies, in the same gap, has (+1/0) at 1.59 eV; (0/−1) at 1.63 eV.", "At a charge of +1, it has 6 S at 2.53 to 2.66 Å, where In had 6 S at 2.56 to 2.73 Å. At a charge of −1, it has 6 S at 2.68 to 2.84 Å, where In had 6 S at 2.56 to 2.73 Å.", "HSE06 often makes so wide a gap too narrow, by a few tenths of an eV or, in the widest, by over 2 eV, so levels may lie further from one edge or both than is given, and one just inside the true gap may be missed."], "on_the_method": {"known_error": "Twenty donors' levels were 0.13 eV from measured ones on average, but the eight deeper than 0.1 eV were 0.3 off and the worst 1.2."}}, "run_times": {"this_property": ["Our DFT code, r²SCAN single point (10 atoms, 50 k-points): 7 s on 4 vCPUs (Intel Xeon 6975P-C).", "Our DFT code, HSE06 single point with band energies (10 atoms, 50 k-points, bands at 2 k-points): 57 s on 16 vCPUs (AMD EPYC).", "Our DFT code, r²SCAN single point with band energies (10 atoms, 98 k-points, bands at 4 k-points): 12 s on 4 vCPUs (Intel Xeon Platinum 8259CL).", "Our DFT code, r²SCAN DFPT Γ-point phonons, permittivity and Born charges with their ground state (10 atoms, 81 k-points, further k-points of its own for the field's response): 5 s on one H100 GPU.", "pydefect, finite-size charge corrections, 12 runs: 2 to 3 s each on 4 vCPUs (AMD EPYC), summing to 25 s.", "Its runs, timed or not, include those on the perfect crystal, and the semilocal search for the defect's structures."]}}